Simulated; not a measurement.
{"formula": "Sr2Cu4Ge3Sb", "space_group": "P-4m2", "property": "Bader charges", "method": {"name": "r²SCAN, with Bader's analysis of the density", "program": "our DFT code", "known_error": "In our tests on over 100 crystals, our DFT code's and VASP's mean charges of an element differed by 0.01 e in the median, and by about 0.3 e at most, in perchlorates, where our DFT code's match a calculation with all the electrons."}, "notes": ["Sites are numbered by element in the order of the structure's list, and are given only where an element's atoms differ by 0.05 e or more.", "A Bader charge is not an oxidation state: in a salt it's usually smaller, and in an alloy it also counts how the atoms share the space.", "Our own script averages the atoms' charges, and gives any maximum of the density on a bond between two like atoms of a non-metal or metalloid to those atoms.", "Electrons between the atoms, as in an electride, count as an atom's unless the density has a maximum there.", "The values leave out spin–orbit coupling."], "values": {"mean_charges_e": {"Sr": 1.38, "Cu": -0.22, "Ge": -0.51, "Sb": -0.35}, "charges_of_unlike_sites_e": {"Cu1": -0.18, "Cu2": -0.18, "Cu3": -0.27, "Ge1": -0.31, "Ge2": -0.6}, "mean_basin_volumes_Å3": {"Sr": 18.3, "Cu": 16.3, "Ge": 22.1, "Sb": 26.0}}, "structure": {"cell": {"a": 4.342, "c": 10.299}, "sites": [["Sr", "2g", 0, 0.5, 0.2366], ["Cu", "1a", 0, 0, 0], ["Cu", "1b", 0.5, 0.5, 0], ["Cu", "2g", 0, 0.5, 0.6415], ["Ge", "1c", 0.5, 0.5, 0.5], ["Ge", "2g", 0, 0.5, 0.8795], ["Sb", "1d", 0, 0, 0.5]], "relaxed_in": "r²SCAN", "starting_structure": "a calculated one from the Alexandria database"}, "ground_state": {"method": "r²SCAN", "program": "our DFT code", "energy_above_hull_meV_per_atom": 91, "magnetic_order": "none"}, "run_times": {"this_property": ["Our DFT code, r²SCAN single point with Bader charges (10 atoms, 432 k-points): 44 s on 4 vCPUs (Intel Xeon)."]}}